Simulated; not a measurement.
{"formula": "Ga2SbAs", "space_group": "I-42d", "property": "surface energy and band edges", "of": {"face": "(0 0 1)", "termination": "half a plane of Ga, with SbAs at 1.46 Å beneath it as cut"}, "method": {"name": "r²SCAN+rVV10 on a slab, with HSE06 for the band edges that are marked so", "program": "dft", "known_error": "In our tests on ten faces, ionisation energies were on average 0.4 eV off in HSE06 and 0.8 in r²SCAN, and up to 1.1 and 1.7 too low (MgO), and seven faces' affinities 0.3 and 0.4 eV off on average, and up to 0.9 and 1.2; the surface energy is untested."}, "notes": ["The cut leaves half of one plane on each side, and a face that ends in a whole plane can have very different values.", "The cut breaks 5.8 Ga–As (2.46 Å) and 5.8 Ga–Sb (2.63 Å) bonds per nm², for the two new faces together.", "The slab is bare and stoichiometric. A learned potential (PET-OMat) chose its cut and starting positions, from which r²SCAN+rVV10 relaxed it, with its middle held. A reconstruction may have been missed.", "The remaining notes are on the crystal's structure and ground state.", "Without spin–orbit coupling, a narrow gap in r²SCAN+rVV10 of a compound of Sb, Te, Hg or Tl can be too wide as well as too narrow.", "With spin–orbit coupling a gap in r²SCAN+rVV10 is usually too narrow, so it needn't be nearer the real one than the gap without."], "caution": "Some of these results are doubtful; see the notes after them.", "structure": {"cell": {"a": 5.88, "c": 11.717}, "sites": [["Ga", "8d", 0.2749, 0.25, 0.125], ["Sb", "4a", 0, 0, 0], ["As", "4b", 0, 0, 0.5]], "relaxed_in": "r²SCAN+rVV10", "starting_structure": "a calculated one from the Alexandria database", "slab": {"atoms": 32, "thickness_A": 23.4, "surface_cell": {"a": 5.88, "b": 5.88, "gamma": 90.0}}}, "values": {"surface_energy_J_per_m2": 0.96, "ionisation_energy_eV": 4.6, "electron_affinity_eV": 3.9, "ionisation_energy_hse06_eV": 4.71, "electron_affinity_hse06_eV": 3.64, "gap_at_face_eV": 0.7, "tensile_surface_stress_averaged_over_directions_N_per_m": 0.3, "outer_atoms_move_out_from_slab_middle_A": {"Ga": -1.21}}, "ground_state": {"method": "r²SCAN+rVV10", "program": "dft", "energy_above_hull_meV_per_atom": 17, "magnetic_order": "none"}, "notes_on_the_results": {"notes": ["Relaxing moves Ga atoms by up to 1.2 Å, so the values are of a face that has rearranged, and may no longer end as it was cut.", "The values leave out spin–orbit coupling, which takes the crystal's gap from 0.70 to 0.55 eV, and can move both band edges."]}, "run_times": {"this_property": ["The learned potential PET-OMat, first guess at the structure, which DFT may not use (8 atoms): 9 s on 4 vCPUs (AMD EPYC).", "The learned potential PET-OMat, screening and relaxations of candidate slabs, 4 runs (at most 128 atoms): from 45 s (1 face) to 3.3 min (13 faces) on 16 vCPUs, summing to 6.1 min.", "r²SCAN+rVV10 relaxation in a fixed cell, 11 runs (cell with vacuum): from 31 s (24 atoms, 16 k-points, 4 steps) to 2.9 min (48 atoms, 8 k-points, 14 steps) on 16 vCPUs (AMD EPYC), summing to 16 min.", "r²SCAN+rVV10 single point, 19 runs: from 17 s (24 atoms, 12 k-points, cell with vacuum) to 6.9 min (64 atoms, 50 k-points, cell with vacuum) on 16 vCPUs (AMD EPYC), summing to 25 min.", "r²SCAN+rVV10 single point, 6 runs: from 15 s (8 atoms, 144 k-points) to 59 s (16 atoms, 105 k-points) on 4 vCPUs (AMD EPYC), summing to 3.2 min.", "r²SCAN+rVV10 single point with band energies, 4 runs (cell with vacuum): from 65 s (32 atoms, 25 k-points, bands at 28 k-points) to 3.3 min (64 atoms, 15 k-points, bands at 22 k-points) on 16 vCPUs (AMD EPYC), summing to 8.3 min.", "r²SCAN+rVV10 single point with band energies, 2 runs (8 atoms, bands at 1 k-point): 8 s (75 k-points) and 9 s (5×5×5 k-mesh) on 4 vCPUs (AMD EPYC).", "HSE06 single point with band energies (8 atoms, 75 k-points, bands at 3 k-points): 31 s on 16 vCPUs (Intel Xeon).", "HSE06 single point, 3 runs (24 atoms, cell with vacuum): from 6.7 min (9 k-points) to 14 min (12 k-points) on 16 vCPUs (AMD EPYC), summing to 28 min.", "HSE06 single point, 2 runs (48 atoms, 6 k-points, cell with vacuum): 31 to 45 min each on 32 vCPUs (AMD EPYC).", "Together these used 63 vCPU-hours.", "These runs were for 5 cuts of its faces together."]}}